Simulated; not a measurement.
{"formula": "Sr2PtGa4Ge3", "space_group": "P-4m2", "property": "electric field gradients and quadrupole couplings", "method": {"name": "r²SCAN", "program": "dft", "known_error": "These runs use's own PAW data, which differ from the ground state's."}, "notes": ["The gradients are for atoms at rest. Vzz is the tensor's principal value of largest size. A coupling is the size of eQVzz/h, for the isotope's tabulated quadrupole moment Q (Stone, IAEA, INDC(NDS)-0833, 2021). A site's number counts its element's sites in the structure's order.", "Spin–orbit coupling is left out, which can move the gradients at and beside Pt. In our tests it moved some heavy elements' by next to nothing, and Bi's in Bi₂Se₃ by over half.", "We haven't compared a gradient at Pt with measurement, so the known error doesn't cover it."], "values": {"sites": {"Sr": {"Vzz_1e21_V_per_m2": 2.34, "asymmetry": 0.68, "isotope": "87Sr", "quadrupole_coupling_size_MHz": 17.3, "highest_NQR_line_MHz": 2.77}, "Pt": {"Vzz_1e21_V_per_m2": -11.1, "asymmetry": 0.0, "Vzz_axis": "along c"}, "Ga1": {"Vzz_1e21_V_per_m2": -3.56, "asymmetry": 0.0, "isotope": "69Ga", "quadrupole_coupling_size_MHz": 14.7, "highest_NQR_line_MHz": 7.36}, "Ga2": {"Vzz_1e21_V_per_m2": -3.77, "asymmetry": 0.0, "isotope": "69Ga", "quadrupole_coupling_size_MHz": 15.6, "highest_NQR_line_MHz": 7.79}, "Ga3": {"Vzz_1e21_V_per_m2": -6.44, "asymmetry": 0.24, "isotope": "69Ga", "quadrupole_coupling_size_MHz": 26.6, "highest_NQR_line_MHz": 13.4}, "Ge1": {"Vzz_1e21_V_per_m2": -13.6, "asymmetry": 0.0, "isotope": "73Ge", "quadrupole_coupling_size_MHz": 64.4, "highest_NQR_line_MHz": 10.7}, "Ge2": {"Vzz_1e21_V_per_m2": -1.03, "asymmetry": 0.77, "isotope": "73Ge", "quadrupole_coupling_size_MHz": 4.89, "highest_NQR_line_MHz": 0.773}}}, "structure": {"cell": {"a": 4.536, "c": 10.283}, "sites": [["Sr", "2g", 0, 0.5, 0.2414], ["Pt", "1a", 0, 0, 0], ["Ga", "1c", 0.5, 0.5, 0.5], ["Ga", "1d", 0, 0, 0.5], ["Ga", "2g", 0, 0.5, 0.8808], ["Ge", "1b", 0.5, 0.5, 0], ["Ge", "2g", 0, 0.5, 0.6294]], "relaxed_in": "r²SCAN", "starting_structure": "a calculated one from the Alexandria database"}, "ground_state": {"method": "r²SCAN", "program": "dft", "energy_above_hull_meV_per_atom": 87, "magnetic_order": "none"}, "notes_on_the_results": {"notes": ["By Löwdin's projections in the DFT code, Pt's d orbitals hold 9.06 electrons, and dxy + dx²−y² − (dxz + dyz)/2 − dz² is −0.01, with z along the axis of Vzz. These counts move charge from anions to cations, so they compare only between sites with like neighbours, and to about 0.03 electron. A positive imbalance makes Vzz more positive, but uneven p orbitals, which aren't counted, often outweigh it.", "The gradient at Pt is what is left of large parts that cancel.", "At Sr, Ga1, Ga2, Ga3, Ge1 and Ge2, a coarser mesh of k-points may change the gradient by up to a quarter, or by 0.04 × 10²¹ V/m² where it is small."]}, "run_times": {"this_property": ["r²SCAN single point with electric field gradients (10 atoms, 1,960 k-points): 3.3 min on 4 vCPUs (Intel Xeon).", "r²SCAN single point with electric field gradients on a coarser k-mesh as a check (10 atoms, 968 k-points): 69 s on 4 vCPUs (Intel Xeon).", "r²SCAN single point (10 atoms, 432 k-points): 32 s on 4 vCPUs (AMD EPYC).", "Together these used 20 vCPU-minutes."]}}